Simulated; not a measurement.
{"formula": "CoNb2O6", "space_group": "Pbcn", "property": "electronic permittivity and Born charges", "method": {"name": "HSE06 perturbation theory, with the ions held, on the structure from r²SCAN+U (U = 2.3 eV on Co), in its magnetic order", "program": "dft", "known_error": "In our tests of HSE06 on 15 magnetic insulators, beside four in which it gave no value or didn't finish, the electronic permittivity was typically 6% from the measured one, and no crystal's mean error was much over 10%, except in two compounds of Eu, whose values were 20 and 51% too high."}, "notes": ["The indices and the reflectance, at normal incidence, hold well below the gap and above the vibrations, and the polarisability is by Clausius and Mossotti's relation. A single permittivity is a mean over directions, and the single index and the reflectance follow from the mean electronic permittivity. The principal indices are listed lowest first, and the birefringence is their spread.", "Tensors have x along a and y in the plane of a and b, and a Born tensor is that of the atom at its site's listed position, with a row for each direction of the field. An element's sites are numbered in the structure's order.", "The structure's stability wasn't tested in HSE06.", "The remaining notes are on the crystal's structure and ground state.", "In our tests on oxides, the gap in r²SCAN with a U missed measured ones by 0.5 eV on average, and was about as often too wide as too narrow.", "r²SCAN+U can choose the wrong magnetic order, or give one to a crystal that really has none."], "caution": "The crystal's structure or ground state is in some doubt; see the notes after the results.", "structure": {"cell": {"a": 14.157, "b": 5.744, "c": 5.046}, "sites": [["Co", "4c", 0, 0.1588, 0.25], ["Nb", "8d", 0.1598, 0.3188, 0.7482], ["O", "8d", 0.0789, 0.1188, 0.907], ["O", "8d", 0.0958, 0.3947, 0.425], ["O", "8d", 0.2445, 0.3753, 0.0773]], "relaxed_in": "r²SCAN+U (U = 2.3 eV on Co)", "starting_structure": "a measured one from the Crystallography Open Database"}, "values": {"electronic_permittivity": 4.93, "refractive_index": 2.22, "principal_refractive_indices": [2.172, 2.202, 2.289], "birefringence": 0.117, "reflectance_below_the_gap": 0.144, "electronic_polarisability_Å3_per_formula_unit": 13.9, "electronic_permittivity_tensor": [[4.85, 0, 0], [0, 4.72, 0], [0, 0, 5.24]], "born_charges_e": [{"site": "Co", "mean": 2.73, "tensor": [[3.31, 0, -0.02], [0, 2.44, 0], [0.07, 0, 2.43]]}, {"site": "Nb", "mean": 6.22, "tensor": [[5.57, 0.06, -0.41], [-0.69, 5.92, -0.68], [-0.25, 0.52, 7.18]]}, {"site": "O1", "mean": -2.29, "tensor": [[-2.58, -1.3, 0.94], [-1.22, -2.36, 0.72], [0.87, 0.55, -1.93]]}, {"site": "O2", "mean": -2.58, "tensor": [[-1.84, -0.4, -0.61], [-0.3, -2.41, 1.02], [-0.81, 1.0, -3.49]]}, {"site": "O3", "mean": -2.72, "tensor": [[-2.8, 1.19, -1.28], [1.32, -2.36, 0.27], [-1.32, 0.13, -2.98]]}]}, "ground_state": {"method": "r²SCAN+U", "program": "dft", "energy_above_hull_meV_per_atom": 0, "magnetic_order": "ferromagnetic", "kind_of_order_is_decided_in_this_method": false}, "notes_on_the_results": {"notes": ["The remaining notes are on the crystal's structure and ground state.", "The magnetic order is undecided, since the lowest states are too close to rank with confidence.", "The gap depends on the order: in r²SCAN+U and on the same k-points, another state, with opposed spins and no net moment, has a gap that is 0.14 eV wider."]}, "run_times": {"this_property": ["HSE06 single point (36 atoms, 12 k-points, spin-polarised): 8.2 min on 16 vCPUs (Intel Xeon).", "HSE06 DFPT permittivity and Born charges with their ground state (36 atoms, 12 k-points, spin-polarised): 20 min on 32 vCPUs (AMD EPYC).", "Together these used 13 vCPU-hours."]}}